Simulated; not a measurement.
{"formula": "La2Y3Pd2", "space_group": "C2/m", "property": "surface energy and work function", "of": {"face": "(0 0 1)", "termination": "half a plane of Y, with La at 1.55 Å beneath it as cut"}, "method": {"name": "r²SCAN on a slab", "program": "dft", "known_error": "In our r²SCAN tests on four faces of Fe and Ni, work functions were 0.25 to 1.0 eV too low, and Fe's mean surface energy matched measurement; other magnets' are untested."}, "notes": ["The slab was started in the crystal's magnetic order, and no other was tried at the face.", "The surface stress is rough: in our test on one face of a metal, it went from 0.8 to 1.9 N/m with the mesh and the thickness.", "The cut leaves half of one plane on each side, and a face that ends in a whole plane can have very different values.", "The cut breaks 12.4 La–Y (3.78 to 3.84 Å), 8.2 La–La (3.69 Å), 8.2 Y–Pd (2.94 Å) and 4.1 Y–Y (3.64 Å) bonds per nm², for the two new faces together.", "The slab is bare and stoichiometric. A learned potential (PET-OMat) chose its cut and starting positions, from which r²SCAN relaxed it. A reconstruction may have been missed, and no other thickness was tried.", "The remaining notes are on the crystal's structure and ground state.", "r²SCAN can give a metal moments that are too large, or that the real one lacks, and can choose the wrong order."], "structure": {"cell": {"a": 12.805, "b": 3.789, "c": 9.329, "beta": 117.73}, "sites": [["La", "4i", 0.3384, 0, 0.1875], ["Y", "2a", 0, 0, 0], ["Y", "4i", 0.1161, 0, 0.4376], ["Pd", "4i", 0.3358, 0, 0.76]], "relaxed_in": "r²SCAN", "starting_structure": "a calculated one from the Alexandria database", "slab": {"atoms": 28, "thickness_A": 16.5, "surface_cell": {"a": 3.79, "b": 12.8, "gamma": 90.0}}}, "values": {"surface_energy_J_per_m2": 0.97, "work_function_eV": 2.99, "tensile_surface_stress_averaged_over_directions_N_per_m": 0.9, "outer_atoms_move_out_from_slab_middle_A": {"Y": -0.26}}, "ground_state": {"method": "r²SCAN", "program": "dft", "energy_above_hull_meV_per_atom": 17, "magnetic_order": "ferromagnetic"}, "notes_on_the_results": {"notes": ["Another cut of this face gives 0.99 J/m²."]}, "run_times": {"this_property": ["The learned potential PET-OMat, first guess at the structure, which DFT may not use (7 atoms): 11 s on 4 vCPUs (AMD EPYC).", "The learned potential PET-OMat, screening and relaxations of candidate slabs, 3 runs (at most 96 atoms): from 24 s (1 face) to 1.7 min (15 faces) on 16 vCPUs (Intel Xeon), summing to 2.5 min.", "r²SCAN relaxation in a fixed cell, 7 runs (spin-polarised, cell with vacuum): from 2.1 min (14 atoms, 60 k-points, 6 steps) to 10 min (28 atoms, 30 k-points, 8 steps) on 16 vCPUs, summing to 28 min.", "r²SCAN single point, 13 runs (spin-polarised): from 84 s (14 atoms, 135 k-points, cell with vacuum) to 7.3 min (28 atoms, 60 k-points, cell with vacuum) on 16 vCPUs, summing to 49 min.", "Together these used 21 vCPU-hours.", "These runs were for 7 cuts of its faces together."]}}